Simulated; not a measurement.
{"material": "amorphous Si₄₇N₄₃O₁₀ at 2.589 g/cm³", "nominal_atomic_percent": {"N": 43.0, "O": 10.0, "Si": 47.0}, "how_its_cells_were_made": "Learned potentials (NEPs) cooled 6 melts of about 100 atoms (starting temperature 4200 to 4600 K) at 7.4 to 32 K/ps, at the stated density. Of several coolings of each, the amorphous one of lowest energy was annealed by the learned potential PET-MAD. The amorphous ones were 4 from NEP89 and 2 from the NEP fitted to PBEsol. VASP, in r²SCAN+rVV10 without spin, then relaxed each glass's atoms at 0 K. Springs hindered gas molecules from forming while it was hot. The density is an input. So fast a quench leaves far more dangling bonds than a real film has, and the composition may really crystallise or unmix.", "cell": "Number 6 of 6. One cell's values scatter about the glass's.", "atoms_in_the_cell": {"N": 44, "O": 10, "Si": 48}, "structure": {"method": "A learned potential's quench, last relaxed in r²SCAN+rVV10 by our DFT code.", "cubic_cell_side_angstrom": 11.086, "positions_angstrom": {"N": [[1.92, 10.85, 10.27], [2.95, 10.25, 7.53], [7.66, 0.56, 5.57], [9.7, 8.75, 10.26], [3.85, 1.64, 3.57], [2.68, 6.07, 1.04], [1.05, 8.89, 8.54], [0.52, 1.95, 0.35], [7.31, 3.7, 10.7], [0.08, 6.73, 1.95], [10.05, 3.33, 10.13], [7.21, 5.41, 6.39], [4.73, 2.75, 9.23], [7.62, 3.99, 2.58], [10.81, 9.6, 5.45], [10.46, 1.31, 5.09], [10.31, 3.59, 3.25], [8.9, 1.53, 7.46], [1.86, 5.25, 3.53], [1.97, 0.29, 5.11], [3.32, 1.89, 0.63], [0.45, 0.37, 7.56], [8.51, 8.0, 5.68], [2.2, 8.12, 5.97], [4.91, 10.91, 1.97], [1.22, 2.28, 3.32], [1.88, 0.0, 2.12], [5.9, 2.43, 1.82], [6.23, 0.42, 8.24], [5.79, 8.6, 2.93], [8.44, 3.27, 5.22], [4.11, 6.74, 4.35], [4.18, 9.79, 4.81], [9.71, 0.42, 9.83], [4.6, 4.4, 11.06], [0.53, 6.59, 10.22], [5.46, 6.62, 1.59], [4.29, 1.41, 6.38], [4.5, 4.59, 2.8], [2.24, 8.18, 3.11], [8.68, 1.71, 0.99], [2.06, 4.09, 10.2], [8.74, 10.04, 7.88], [5.83, 3.27, 4.7]], "O": [[7.6, 8.1, 0.86], [6.4, 2.92, 7.23], [6.02, 5.27, 8.86], [10.06, 7.55, 7.94], [9.09, 5.69, 4.35], [3.37, 3.9, 5.23], [9.23, 5.6, 0.21], [7.46, 7.48, 8.06], [8.58, 5.17, 8.75], [6.76, 6.39, 4.05]], "Si": [[2.54, 8.5, 7.65], [8.95, 1.76, 5.76], [9.05, 0.43, 2.2], [10.92, 7.93, 9.31], [7.65, 10.8, 4.05], [8.63, 10.09, 9.84], [10.45, 8.34, 2.4], [9.98, 0.47, 8.18], [8.72, 8.29, 7.38], [5.48, 6.99, 3.31], [4.3, 5.44, 1.27], [6.2, 10.17, 9.51], [1.57, 10.55, 8.58], [0.52, 7.99, 5.41], [2.74, 9.29, 10.9], [0.4, 0.09, 5.79], [1.53, 9.37, 1.96], [0.54, 3.65, 10.9], [2.22, 5.98, 10.37], [8.83, 4.19, 3.79], [6.02, 8.2, 1.23], [7.29, 5.85, 8.04], [7.65, 0.28, 7.25], [4.88, 10.02, 0.43], [5.8, 4.04, 9.91], [6.93, 3.74, 5.93], [9.93, 1.76, 10.87], [5.28, 1.84, 7.83], [3.77, 7.57, 9.44], [7.44, 2.89, 1.18], [1.87, 0.89, 0.53], [7.91, 6.45, 5.18], [2.27, 0.96, 3.54], [4.51, 1.48, 1.91], [3.53, 3.17, 10.51], [3.43, 10.95, 6.02], [4.31, 2.52, 5.02], [10.59, 1.81, 3.42], [9.36, 9.08, 4.49], [3.51, 5.11, 4.12], [8.78, 4.46, 10.19], [10.82, 5.82, 0.51], [3.24, 8.26, 4.59], [0.87, 3.9, 3.36], [5.4, 10.14, 3.5], [1.74, 6.62, 2.39], [5.97, 3.67, 3.04], [9.0, 8.96, 0.79]]}}, "density": {"method": "It's an input.", "g_per_cm3": 2.59}, "pressure": {"method": "The static pressure at that density, in r²SCAN+rVV10 by our DFT code.", "known_error": "It was within 1.5 GPa of VASP's in 19 films. It depends on the quench, and isn't a prediction of a deposited film's stress.", "gpa": -3.4}, "thermal_conductivity": {"method": "Calculated by the harmonic theory of Allen and Feldman, in r²SCAN+rVV10 without spin, by our plane-wave PAW DFT code. That relaxed the cell's atoms again at its volume, to 0.003 eV/Å, and found its force constants by perturbation theory, at 500 eV and the k-point (¼, ¼, ¼). They were interpolated to 4×4×4 wavevectors, with the long-ranged forces of the Born charges. A mode's diffusivity sums its couplings to the others by the heat flux, and we gave that sum's delta function a Gaussian's standard deviation of 1.6 meV, which is four spacings of the lower half of the modes. The modes have Bose–Einstein statistics, and the structure is frozen at every temperature. Anharmonicity, the long free paths of sound waves, any electrons' heat and a film's interfaces are left out.", "known_error": "It failed its check, and can read far too low. For 17 films of silicon nitride, silicon and carbon at room temperature, it gave a median 0.7 of the measured value, and 0.4 to 1.0 for eight in ten. It told them apart no better than one constant does. Hydrogenated silicon came out at a third of the measured value, and a bulk diamond-like carbon at under a tenth. Three carbon films read 0.8 to 1.5 at room temperature, and 0.4 to 0.9 at 100 K.", "cautions": ["Some of these results are doubtful; see the notes after them."], "at_300_k_w_per_m_k": 1.07, "along_x_y_and_z_at_300_k_w_per_m_k": [1.14, 1.03, 1.04], "by_temperature_w_per_m_k": {"100 K": 0.435, "150 K": 0.673, "200 K": 0.847, "250 K": 0.973, "300 K": 1.07, "400 K": 1.19, "500 K": 1.26, "600 K": 1.31}, "notes_on_the_results": {"cautions": ["In this cell, halving or doubling the Gaussian changes the value at 100 K by 17%."]}}, "dielectric_response": {"method": "Perturbation theory in r²SCAN+rVV10 by our DFT code, on a shifted 2×2×2 mesh, with the ions' part from the harmonic modes at Γ. One soft mode can dominate that part in a cell.", "known_error": "These weren't checked against measurements, and defect levels in a quenched cell's gap can inflate them. In 16 cells the electronic constant was a median 7% above that of a method in VASP, and the static one 11%.", "electronic_dielectric_constant": 5.16, "static_dielectric_constant": 10.4, "mean_born_charges_e": {"N": -2.54, "O": -2.0, "Si": 2.74}}, "run_times": ["r²SCAN+rVV10 relaxation, perturbation theory with a field and Allen–Feldman sums in our DFT code (102 atoms): 707 s on 16 vCPUs (AMD EPYC)."]}